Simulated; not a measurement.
{"formula": "CuGaS2", "space_group": "I-42d", "property": "point defect", "of": {"defect": "Ga on S's site"}, "method": {"name": "r²SCAN supercell at one k-point, searched from several starting structures in PBEsol, corrected for its size, and set against HSE06's band edges", "program": "VASP 6.6.1, with our DFT code for the band edges and the permittivity, and pydefect 0.10.1 for the correction", "known_error": "This sort of defect wasn't checked systematically, but donors' levels deeper than 0.1 eV were 0.4 eV from measured ones on average, and anion vacancies' 0.6 eV; formation energies were 0.5 eV off for Schottky and Frenkel pairs, nearly all in halides, and a like calculation of neutral oxygen vacancies was 0.8 eV off."}, "notes": ["Charges from +3 to −3 were calculated, in a supercell of 48 atoms whose images lie 9.9 Å apart. There, at one mean-value k-point, away from Γ, VASP relaxed 19 defect structures with PBEsol, and then, with r²SCAN, the best at each charge that the defect held. A relaxation stops, often at its first step in the second functional, once it is predicted to gain under 4 meV more in the first or 8 meV in the second, and that gain is counted. One that runs out of steps may have up to 50 meV left. The size correction (after Kumagai and Oba) uses a static permittivity of 9.5 to 10.2 by axis.", "The remaining notes are on the crystal's structure and ground state.", "r²SCAN puts Cu's and Ag's filled d levels too high, so such a compound's gap is typically 0.6 to 1.1 eV too narrow, and can close."], "caution": "Some of these results are doubtful; see the notes after them.", "values": {"host_band_gap_eV": 2.15, "stable_charges": [1, 0, -1], "transition_levels": [{"charges": "+1/0", "above_valence_band_eV": 0.99, "below_conduction_band_eV": 1.16}, {"charges": "0/-1", "above_valence_band_eV": 1.59, "below_conduction_band_eV": 0.56}], "formation_energy_with_fermi_level_at_valence_band_top_eV": {"+2": 1.81, "+1": 1.31, "0": 2.3, "-1": 3.89, "-2": 6.29}, "formation_energy_with_fermi_level_in_mid_gap_eV": 2.3, "growth_for_these_energies": {"favours_the_defect": "most", "chemical_potentials_from_elements_at_0_K_eV": {"Ga": -0.3, "S": -1.25}, "in_equilibrium_with": ["solid Cu₃Ga from the Materials Project", "solid GaS from the Materials Project"]}, "opposite_growth": {"chemical_potentials_from_elements_at_0_K_eV": {"Ga": -2.19, "S": 0.0}, "in_equilibrium_with": ["elemental S", "solid Cu₂GaS₃ from Alexandria"], "adds_to_formation_energy_eV": 3.14}, "unpaired_electrons": {"+1": 0, "0": 1, "-1": 0}, "capture_of_a_carrier": {"charge_before": 1, "captures": "electron", "zero_phonon_line_eV": 1.16, "relaxation_energy_eV": 0.19, "mean_phonon_energy_meV": 26, "huang_rhys_factor": 7.6, "classical_barrier_to_nonradiative_capture_eV": 1.21, "emission_peak_if_radiative_eV": 0.97, "emission_width_at_300_K_eV": 0.24}}, "structure": {"cell": {"a": 5.319, "c": 10.511}, "sites": [["Cu", "4a", 0, 0, 0], ["Ga", "4b", 0, 0, 0.5], ["S", "8d", 0.25, 0.25, 0.125]], "relaxed_in": "r²SCAN", "starting_structure": "a measured one from the Crystallography Open Database"}, "ground_state": {"method": "r²SCAN", "program": "our DFT code", "energy_above_hull_meV_per_atom": 0, "magnetic_order": "none"}, "notes_on_the_results": {"notes": ["Aligned by the mean electrostatic potential, HSE06's valence-band top lies 0.71 eV below r²SCAN's, and its conduction-band bottom 0.18 eV above r²SCAN's, whose gap is 1.25 eV with the supercell's settings. Unless it is said below, a deep level stays put while those edges move, so its depth changes by that edge's shift.", "At a charge of −1, it has 2 Cu at 2.35 to 2.51 Å and 2 Ga at 2.41 Å, where S had 2 Cu at 2.29 Å and 2 Ga at 2.29 Å, and lies 0.4 Å off the site. At a charge of 0, with one unpaired electron and 39% of the atoms' spin on one Ga and one Cu, it has 2 Ga at 2.41 Å and 2 Cu at 2.44 to 2.54 Å, where S had 2 Cu at 2.29 Å and 2 Ga at 2.29 Å, and lies 0.3 Å off the site. At a charge of +1, it has 2 Ga at 2.44 Å and 2 Cu at 2.55 Å, where S had 2 Cu at 2.29 Å and 2 Ga at 2.29 Å.", "At a charge of +1 the defect can capture an electron from the conduction-band bottom, which frees 1.16 eV. The atoms then move, by 2.1 amu^½ Å in mass-weighted distance, and give 0.19 eV to phonons, so the emission peaks at 0.97 eV. Of that relaxation, 0.06 eV is the correction for the cell's size, mostly for the ions' polarisation beyond it. The motion and its forces are only those within the cell. By the forces that set off that motion, the phonons' mean energy is 26 meV, and so the Huang–Rhys factor is 7.6. That makes the band 0.17 eV wide at half its height in the cold, and 0.24 eV at 300 K. The two states' parabolas cross 1.2 eV up, which is the classical barrier to capture without light. Any error in HSE06's gap passes into these energies. Stiff modes rule the phonons' mean energy, so the Huang–Rhys factor is a lower bound. In our tests in GaN, this method's emission peaks were 0.15 to 0.9 eV too low.", "With the Fermi level at the valence-band top, the formation energy is 2.69 eV at a charge of +3 and 9.33 eV at −3. By these runs those charges are never stable, and in a larger cell the defect may not keep them.", "At a charge of +2, where it isn't stable, the last carriers may be the band's own, which only so small a cell holds near the defect. Only the nearest neighbours are listed, so longer bonds may be left out."]}, "run_times": {"this_property": ["Our DFT code, r²SCAN single point (8 atoms, 75 k-points): 6 s on 4 vCPUs (AMD EPYC).", "Our DFT code, HSE06 single point (8 atoms, 5×5×5 k-mesh): 29 s on 16 vCPUs (AMD EPYC).", "Our DFT code, r²SCAN single point with band energies (8 atoms, 147 k-points, bands at 4 k-points): 5 s on 4 vCPUs (AMD EPYC).", "Our DFT code, r²SCAN DFPT Γ-point phonons, permittivity and Born charges with their ground state (8 atoms, 147 k-points, 147-point k-mesh for the density and further k-points of its own for the field's response): 31 s on 16 vCPUs (AMD EPYC).", "pydefect, finite-size charge corrections, 28 runs: 2 to 3 s each on 4 vCPUs, summing to 62 s.", "Its runs, timed or not, include those on the perfect crystal, and any on an element, but not those behind its hull of competing phases."]}}